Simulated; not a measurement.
{"formula": "Sr2BiAmO6", "space_group": "P2_1/c", "property": "orbital make-up of the electronic states", "method": {"name": "r²SCAN, with Löwdin's projections of the states", "program": "our DFT code", "known_error": "In our tests on 61 crystals, our DFT code and VASP agreed within 0.05 eV on a centre and 1 point on a share nine times in ten, but another choice of orbitals often changes a share by 10 to 60% of itself, and typically moves a centre by 0.1 eV, or by 0.3 for an early metal's d and 0.7 for a metal's p."}, "notes": ["Our DFT code projects the states on free atoms' orbitals, made orthogonal by Löwdin's method, and our own script averages over energy, so counts and shares are approximate.", "A shell's centre is the mean energy of the middle 80% of its filled states, over all its element's atoms, and its marks are the means around their 10% and 90% points. Its count includes its share of the bonds, so a formally empty shell has one too.", "What a shell has below the lowest energy that is counted, as in the 2s bands of N, O and F, is left out, so its count can be short.", "Energies are from the valence-band top, and states are counted down to −12 eV, or −17 for Bi 6s. A shell may have gaps between its marks, so its centre is a mean and needn't be a level. Weight in a distant band can pull a mark far out, and the centre too.", "In reality the 5f states of Am are much changed by spin–orbit coupling and by correlation, which are left out, so their figures are only a rough guide.", "The shares of the highest filled and the lowest empty state are means over any states that are degenerate with them. Those within 0.3 eV can differ, since a flatter band nearby can outweigh that state.", "The rest of the states lies in shells that aren't named, such as most elements' outer s, or in no orbital, as between the atoms. Most metals' empty p shells aren't projected on, so their neighbours' counts and shares take in part of that weight.", "The empty d shell of Sr is projected on for the shares, and not for the counts.", "The d shells of Sr and Am are wide enough to take in part of the neighbours' states, so their weight in the filled states can be too high.", "These states are calculated without spin–orbit coupling, which would split Bi 6p.", "The remaining notes are on the crystal's structure and ground state.", "Nearly all the compounds of Am from which the hull is built are copies of like elements' compounds, so a missing competing phase is likelier than usual.", "A partly filled 5f shell has several states in r²SCAN, and a calculation can end in one that is up to 0.1 eV per atom above the lowest, with another gap and another ranking of the magnetic orders. In our tests against measurement, r²SCAN bound trivalent americium too weakly, by about 0.8 eV for each Am atom, and tetravalent by 0.4. So it can make americium divalent where it really isn't.", "The ground state's moments on americium are the spins alone, without the orbital moments that spin–orbit coupling brings. In trivalent americium, the usual kind, the orbital moment cancels the spin, so americium may really have no moment.", "r²SCAN puts the filled 5f levels of americium too high and the empty ones too low, so the real gap may be much wider than r²SCAN's, as it was by 1.5 to 2 eV in our tests of three dioxides.", "With spin–orbit coupling a gap in r²SCAN is usually too narrow, so it needn't be nearer the real one than the gap without.", "r²SCAN can choose the wrong magnetic order, or give one to a crystal that really has none."], "caution": "The crystal's structure or ground state is in some doubt; see the notes after the results.", "structure": {"cell": {"a": 5.972, "b": 6.147, "c": 10.403, "beta": 125}, "sites": [["Sr", "4e", 0.2356, 0.0495, 0.7489], ["Bi", "2a", 0, 0, 0], ["Am", "2d", 0.5, 0, 0.5], ["O", "4e", 0.1593, 0.1935, 0.4478], ["O", "4e", 0.2497, 0.7133, 0.4407], ["O", "4e", 0.366, 0.0428, 0.2604]], "relaxed_in": "r²SCAN", "starting_structure": "a guess, made by putting other elements into another crystal's structure, with its cell estimated from like compounds, by learned potentials and a fit to DFT's volumes"}, "values": {"filled_shells": {"Bi 6s": {"electrons_per_atom": 1.7, "centre_eV": -8.46, "lower_mark_eV": -10.7, "upper_mark_eV": -0.4}, "Bi 6p": {"electrons_per_atom": 1.3, "centre_eV": -4.31, "lower_mark_eV": -4.8, "upper_mark_eV": -2.8}, "Am 6d": {"electrons_per_atom": 1.5, "centre_eV": -3.53, "lower_mark_eV": -4.6, "upper_mark_eV": -2.5}, "Am 5f": {"electrons_per_atom": 5.9, "centre_eV": -1.33, "lower_mark_eV": -3.0, "upper_mark_eV": -0.3}, "O 2p": {"electrons_per_atom": 4.9, "centre_eV": -2.67, "lower_mark_eV": -4.3, "upper_mark_eV": -1.4}}, "shares_within_0.3_eV_of_the_valence_band_top_percent": {"O 2p": 47, "Am 5f": 34, "Bi 6s": 11, "Sr 4d": 2, "Am 6d": 1, "the rest": 6}, "shares_within_0.3_eV_of_the_conduction_band_bottom_percent": {"Am 5f": 60, "O 2p": 30, "Bi 6p": 3, "Sr 4d": 1, "Bi 6s": 1, "the rest": 5}, "shares_of_the_highest_filled_state_percent": {"O 2p": 62, "Bi 6s": 18, "Am 5f": 9, "Sr 4d": 2, "the rest": 9}, "shares_of_the_lowest_empty_state_percent": {"Am 5f": 64, "O 2p": 24, "Bi 6p": 5, "Sr 4d": 1, "the rest": 6}}, "ground_state": {"method": "r²SCAN", "program": "our DFT code", "energy_above_hull_meV_per_atom": 0, "magnetic_order": "antiferromagnetic"}, "notes_on_the_results": {"notes": ["The remaining notes are on the crystal's structure and ground state.", "The ground state's band edges weren't searched for again with spin–orbit coupling, so its gap with that may be too wide."]}, "run_times": {"this_property": ["Our DFT code, r²SCAN single point with density of states, 2 runs (40 atoms, 45 k-points, 324-point k-mesh for the density of states, spin-polarised): 5.5 to 6.6 min each on 16 vCPUs (Intel Xeon).", "Of these, the runs added for the analysis of the shells (methods run: r²SCAN) used 1.8 vCPU-hours.", "Of these, the runs added for the analysis of the band edges (methods run: r²SCAN) used 89 vCPU-minutes.", "A calculation may also rest on runs that weren't added for it."]}}